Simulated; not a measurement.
{"step": "SiH2I* → SiHI* + H*", "face": "Mo₅Si₃(110)", "about": "Part of a network of reactions for the thermal atomic layer deposition of Mo5Si3 on itself. The slab was cut from the crystal at rev-vdW-DF2's lattice (a = 9.661, c = 4.905 Å), and is 6.8 Å thick, with its lowest 39% of atoms held and Si outermost. In rev-vdW-DF2 it had the lowest surface energy of 18 endings of 3 low-index faces that aren't polar, each in its smallest cell, at chemical potentials midway between those of the film's equilibria with its two neighbouring solids. In rev-vdW-DF2's tests of this slab with Cl, CO and an adatom, a finer k-mesh than the energies' moved an energy of adsorption by up to 0.01 eV (0.7%), a wider cell (where the site was the same) by 0.010 eV (0.5%), and more held layers by 0.11 eV (5.8%), where the percentages are of those energies' mean size.", "method": "Plane-wave PAW DFT in our DFT code. rev-vdW-DF2 made the structures and vibrations, from starts that learned potentials proposed, and r²SCAN+rVV10, optB88-vdW and RPBE are single points on those structures. optB88-vdW is close kin to rev-vdW-DF2, so their agreement shows little, and RPBE has no dispersion, so it binds large fragments too weakly. A star marks what is adsorbed. Each fragment is alone in its cell on a clean face, where a film that grows is crowded and rough. Energies are electronic, with no zero-point energy unless they say so. The slab is Mo30Si24, with its lowest 21 atoms held, in a cell of 1.01 nm² by 22.5 Å, with a dipole correction. Its k-mesh is 2×2 shifted for structures and 3×3 for energies, which are extrapolated from a Gaussian smearing of 0.2 eV. Each energy had a search for lower electronic states. rev-vdW-DF2's also tested for a magnet, and the other methods have spin only where it found one. Wavenumbers are with the slab held still, so by the reduced mass the stretch of a bond to one of its atoms is too low, by up to about half where that atom is much the lighter. Reactants and products are each at their lowest found, and apart, from runs that aren't among those timed here. Atoms count as bonded within 1.22 times the sum of their covalent radii plus 0.1 Å, and hollows of different stacking aren't told apart.", "search": "The learned potential PET-MAD began 18 scans and 40 guesses with the bonds half made, and refined the lowest, which it also tried at 24 other places. Another learned potential climbed from 32 copies of the lowest tops. DFT tried 3 of the lowest paths, and a lower one may exist. Moves between sites and conformers are taken to be faster than the step. One calculator jumped between all these structures, which is the likely cause of any warning on its trajectory's energy.", "known_errors": ["Against 15 barriers of small molecules on Ru, Rh, Ir and NiAl, derived from measurements (three are those of functionals that match molecular beams, one of them RPBE), the mean absolute error was 0.41 eV (46% of the mean size) in rev-vdW-DF2, 0.50 (55%) in r²SCAN+rVV10, 0.35 (39%) in optB88-vdW and 0.16 (18%) in RPBE. On average rev-vdW-DF2 put the 7 from the gas 0.56 eV (77%) too low, the 5 splittings on the surface 0.29 eV (31%) too low and the 3 recombinations 0.28 eV (22%) too high. In rev-vdW-DF2, 29 differences between them of over 0.2 eV (0.87 on average) were 58% off, and 86% had the right sign. So rev-vdW-DF2 missed our pass mark (0.2 eV and 25%, with differences under 50% off and 85% right in sign). RPBE met it. Trends between faces are barely tested. No measured case had a halogen, a precursor or a large ligand, or was on Mo or a silicide.", "A random 162 steps were searched again on PET-MAD alone, about three times as hard and from another seed. In rev-vdW-DF2 its top was over 0.1 eV lower (about 14% of a typical barrier) in 24, and that much higher in 11. Only 10 of the lower ones were converged saddles that lead to the products, and those were at most 0.5 eV lower.", "As a test of the program alone, VASP made r²SCAN+rVV10 single points on the same structures for 1099 steps of smaller fragments without spin. Its barriers differed from our DFT code's by a mean 0.004 eV (0.6% of their mean size), and by at most 0.03."], "outcome": "The top is a saddle that was converged on DFT's forces, with a negative curvature along its mode. DFT relaxations from its two sides gave the structures before and after it. Those could stop at 0.05 eV/Å, so either may be a shelf and no true minimum.", "top_above_the_reactants_eV": {"rev-vdW-DF2": 0.73, "r²SCAN+rVV10": 0.76, "optB88-vdW": 0.72, "RPBE": 0.74, "range": "0.04 eV, 5% of their mean size (0.04 eV without RPBE)"}, "reaction_energy_eV": {"rev-vdW-DF2": -0.1, "r²SCAN+rVV10": -0.1, "optB88-vdW": -0.1, "RPBE": -0.08, "range": "0.02 eV, of values near zero (0.00 eV without RPBE)", "signs": "agree"}, "rates": {"about": "By transition-state theory, at kT/h over the highest in free energy of the top and the two sides, with no tunnelling, diffusion or count of equivalent paths. Where two fragments meet, a constant is per site, and is to be multiplied by both coverages. The adsorbate's atoms vibrate harmonically on a rigid slab, with imaginary modes and those under 50 cm⁻¹ raised to that, which understates the entropy of what is loosely bound.", "°C": [200, 300, 400], "forward": {"rev-vdW-DF2_zero_point_change_to_the_top_eV": -0.07, "rev-vdW-DF2_prefactor_over_the_top_at_300_°C_per_s": "1.2e+13", "log10_rate_constant_per_s": {"rev-vdW-DF2": [6.0, 7.3, 8.2], "r²SCAN+rVV10": [5.6, 7.0, 8.0], "optB88-vdW": [6.0, 7.3, 8.2], "RPBE": [5.8, 7.1, 8.1], "range": [0.4, 0.3, 0.2], "range_without_RPBE": [0.4, 0.3, 0.2]}}, "backward": {"rev-vdW-DF2_zero_point_change_to_the_top_eV": -0.03, "rev-vdW-DF2_prefactor_over_the_top_at_300_°C_per_s": "9.3e+12", "log10_rate_constant_per_s": {"rev-vdW-DF2": [4.5, 6.0, 7.1], "r²SCAN+rVV10": [4.1, 5.7, 6.8], "optB88-vdW": [4.5, 6.0, 7.1], "RPBE": [4.5, 6.0, 7.1], "range": [0.4, 0.3, 0.3], "range_without_RPBE": [0.4, 0.3, 0.3]}}}, "in_rev-vdW-DF2": {"apart": {"SiH2I*": "Si to 2 Mo; H to 1 Mo", "H*": "H to 2 Mo", "SiHI*": "Si to 2 Mo"}, "along_the_path": {"before": {"eV_against_the_top_on_the_structures_mesh": -0.69, "parting_Si1–H3_Å": 1.63, "bonded": "Si to 2 Mo; H to 1 Mo"}, "top": {"eV_against_the_top_on_the_structures_mesh": 0.0, "parting_Si1–H3_Å": 2.81, "bonded": "Si to 2 Mo; H to 1 Si"}, "after": {"eV_against_the_top_on_the_structures_mesh": -0.48, "parting_Si1–H3_Å": 3.76, "bonded": "Si to 2 Mo; H to 1 Si"}}, "at_the_top": {"bonds_to_the_slab_Å": {"Si1–Mo(s)": [2.49, 2.52], "H3–Si(s)": [1.54]}, "own_bonds_Å": {"Si1–H2": 1.5, "Si1–I4": 2.53}, "bader_charge_e": -0.74, "bader_charges_e": {"Si1": 0.93, "H2": -0.63, "H3": -0.55, "I4": -0.5}, "work_function_eV": {"clean": 4.92, "with_it": 5.22}, "d_band_centre_of_the_bonded_atoms_when_clean_eV": -0.32, "largest_move_of_a_slab_atom_Å": 0.18, "wavenumbers_cm-1": "618i 21 30 69 204 253 358 478 584 699 1851 2086", "structure_Å": "Si1 0.00 0.00 1.21; H2 -0.84 0.81 2.15; H3 -0.78 -2.69 1.09; I4 1.47 -1.31 2.79; Mo(s) 1.06 0.82 -0.89; Mo(s) -0.84 -1.20 -0.84; Si(s) -1.33 -3.68 0.04"}}, "run_times": ["a search for a fragment's poses with the learned potential PET-MAD (58 atoms): 107 s on 16 vCPUs (AMD EPYC).", "a search for a step's saddles with the learned potential PET-MAD (58 atoms): 994 s on 16 vCPUs (AMD EPYC).", "rev-vdW-DF2 search for a saddle and its ends in our DFT code, with the learned potential PET-MAD choosing the steps, 2 runs (58 atoms): 284 to 349 s each on 16 vCPUs (AMD EPYC).", "rev-vdW-DF2 relaxation of a slab in our DFT code (54 atoms): 20 s on 16 vCPUs (AMD EPYC).", "rev-vdW-DF2 single point on a slab in our DFT code, with a search for lower electronic states, 3 runs (54 to 58 atoms): 14 to 149 s each on 16 vCPUs (AMD EPYC, Intel Xeon).", "r²SCAN+rVV10 single point on a slab in our DFT code, with a search for lower electronic states, 2 runs (54 to 58 atoms): 105 to 154 s each on 16 vCPUs (Intel Xeon).", "optB88-vdW single point on a slab in our DFT code, with a search for lower electronic states, 2 runs (54 to 58 atoms): 19 to 33 s each on 16 vCPUs (AMD EPYC).", "RPBE single point on a slab in our DFT code, with a search for lower electronic states, 2 runs (54 to 58 atoms): 16 to 28 s each on 16 vCPUs (AMD EPYC, Intel Xeon).", "searches for saddles and their ends with a learned potential, and not DFT (58 atoms): 5 s on one shared H100.", "rev-vdW-DF2 force constants of an adsorbate by finite differences in our DFT code (58 atoms): 284 s on 16 vCPUs (AMD EPYC)."]}